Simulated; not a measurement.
{"formula": "Ag2CdGeTe4", "space_group": "I-42m", "property": "dielectric response", "method": {"name": "r²SCAN perturbation theory for the field, and r²SCAN+rVV10 finite displacements for the vibrations, at 0 K", "program": "dft", "known_error": "In our tests against measurements, in r²SCAN, electronic permittivities were typically 5% off (81 crystals)."}, "notes": ["The remaining notes are on the crystal's structure and ground state.", "r²SCAN+rVV10 puts Cu's and Ag's filled d levels too high, so such a compound's gap is typically 0.6 to 1.1 eV too narrow, and can close."], "caution": "Some of these results are doubtful; see the notes after them.", "structure": {"cell": {"a": 6.323, "c": 12.663}, "sites": [["Ag", "4d", 0, 0.5, 0.25], ["Cd", "2a", 0, 0, 0], ["Ge", "2b", 0, 0, 0.5], ["Te", "8i", 0.2335, 0.2335, 0.3756]], "relaxed_in": "r²SCAN+rVV10", "starting_structure": "a calculated one from the Open Quantum Materials Database"}, "values": {"static_permittivity": null, "electronic_permittivity": null, "ionic_permittivity": null, "refractive_index": null, "principal_refractive_indices": null, "birefringence": null, "reflectance_below_the_gap": null, "electronic_polarisability_Å3_per_formula_unit": null, "static_permittivity_tensor": null, "electronic_permittivity_tensor": null, "born_charges_e": null, "infrared_active_frequencies_cm-1": null, "permittivity_that_each_adds": null, "other_optical_frequencies_cm-1": null, "highest_polar_longitudinal_frequency_cm-1": null}, "ground_state": {"method": "r²SCAN+rVV10", "program": "dft", "energy_above_hull_meV_per_atom": 12, "magnetic_order": "none"}, "notes_on_the_results": {"notes": ["The numbers that follow are only as calculated, and are too unsure to count as results. In r²SCAN+rVV10 the gap is only 0.10 eV, just under our limit of 0.1 eV, below which the response to a field may not be converged.", "Electronic permittivity ε∞, with the ions held: 13.54 in the plane of a and b and 13.45 along c, with a mean of 13.51. Well below the gap and above the vibrations, the mean gives a refractive index of 3.676, and the birefringence is 0.013, with the lower index for a field along c. The least direct gap is only 0.10 eV in r²SCAN+rVV10, whose gaps are usually too narrow, so the electronic permittivity and the figures that grow with it may be too large. In our tests r²SCAN's ε∞ was 7% above measurement in GaAs, but 29% in Cu₂O, whose band edge has d states.", "Born charges in e, as means over directions: Ag +1.17, Cd +2.47 (principal values +1.82, +2.79 and +2.79), Ge +2.39, Te −1.80 (principal values −2.75, −1.60 and −1.04).", "Static permittivity, with the ions free and the cell held: 16.6 in the plane of a and b and 14.9 along c, with a mean of 16.0. Of the 2.54 that the ions add to the mean permittivity, 0.75 comes from the vibration at 138 cm⁻¹ (kinetic energy 58% Te, 27% Ag and 13% Cd), 0.55 from that at 112 cm⁻¹ (40% Ag, 37% Cd and 18% Te) and 0.42 from that at 207 cm⁻¹ (72% Ge and 28% Te). The lowest vibration that adds 0.1 or more is at 53 cm⁻¹ (47% Ag and 40% Te), and adds 0.25. The polar vibrations' mean frequency, weighted by what each adds and taken over inverse squares, is 108 cm⁻¹. That leaves out those under 53 cm⁻¹, which together add only 0.07.", "Optical vibrations at Γ, without the longitudinal shift, in cm⁻¹: 20* (×2), 32, 53* (×2), 55*, 112*, 112* (×2), 123, 124, 138* (×2), 139, 140* (×2), 145*, 157, 207* (×2), 224*. Those marked * are infrared-active. The lowest optical vibration's kinetic energy is 42% Te, 30% Ag and 24% Cd, and the highest one's 74% Ge and 25% Te. With the field that a long polar wave brings, the highest frequency in any direction is 229 cm⁻¹.", "Spin–orbit coupling closes the gap in r²SCAN+rVV10, so these values, which leave it out, may be far off."]}, "run_times": {"this_property": ["r²SCAN+rVV10 finite-difference Γ-point phonons with their ground state (8 atoms, 147 k-points): 72 s on 16 vCPUs (AMD EPYC).", "r²SCAN DFPT permittivity and Born charges with their ground state (8 atoms, 147 k-points, 8×8×8 k-mesh for the density and further k-points of its own for the field's response): 2.2 min on 16 vCPUs (AMD EPYC).", "Together these used 55 vCPU-minutes."]}}